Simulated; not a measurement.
{"formula": "Li6Sn2O7", "space_group": "P-1", "property": "orbital make-up of the electronic states", "method": {"name": "r²SCAN, with Löwdin's projections of the states", "program": "our DFT code", "known_error": "In our tests on 61 crystals, our DFT code and VASP agreed within 0.05 eV on a centre and 1 point on a share nine times in ten, but another choice of orbitals often changes a share by 10 to 60% of itself, and typically moves a centre by 0.1 eV, or by 0.3 for an early metal's d and 0.7 for a metal's p."}, "notes": ["Our DFT code projects the states on free atoms' orbitals, made orthogonal by Löwdin's method, and our own script averages over energy, so counts and shares are approximate.", "A shell's centre is the mean energy of the middle 80% of its filled states, over all its element's atoms, and its marks are the means around their 10% and 90% points. Its count includes its share of the bonds, so a formally empty shell has one too.", "What a shell has below the lowest energy that is counted, as in the 2s bands of N, O and F, is left out, so its count can be short.", "Energies are from the valence-band top, and states are counted down to −12 eV, or −17 for Sn 5s. A shell may have gaps between its marks, so its centre is a mean and needn't be a level. Weight in a distant band can pull a mark far out, and the centre too.", "The shares of the highest filled and the lowest empty state are means over any states that are degenerate with them. Those within 0.3 eV can differ, since a flatter band nearby can outweigh that state.", "These states are calculated without spin–orbit coupling, which would split Sn 5p.", "The remaining notes are on the crystal's structure and ground state.", "The gap in r²SCAN is typically 20 to 30% too narrow, by our tests."], "caution": "Some of these results are doubtful; see the notes after them.", "values": {"filled_shells": {"Sn 5s": {"electrons_per_atom": 0.6, "centre_eV": -5.97, "lower_mark_eV": -7.6, "upper_mark_eV": -4.8}, "Sn 5p": {"electrons_per_atom": 0.9, "centre_eV": -3.48, "lower_mark_eV": -4.5, "upper_mark_eV": -1.9}, "O 2p": {"electrons_per_atom": 5.2, "centre_eV": -1.69, "lower_mark_eV": -4.4, "upper_mark_eV": -0.3}}, "shares_within_0.3_eV_of_the_valence_band_top_percent": {"O 2p": 97, "the rest": 2}, "shares_within_0.3_eV_of_the_conduction_band_bottom_percent": {"O 2p": 14, "Sn 5s": 12, "Sn 5p": 2, "the rest": 71}, "shares_of_the_highest_filled_state_percent": {"O 2p": 98, "the rest": 2}, "shares_of_the_lowest_empty_state_percent": {"Sn 5s": 12, "O 2p": 11, "Sn 5p": 2, "the rest": 75}}, "structure": {"cell": {"a": 5.234, "b": 5.254, "c": 5.957, "alpha": 72.48, "beta": 88.84, "gamma": 79.25}, "sites": [["Li", "2i", 0.1296, 0.2831, 0.1698], ["Li", "2i", 0.1327, 0.3317, 0.6742], ["Li", "2i", 0.4344, 0.7368, 0.5604], ["Sn", "2i", 0.357, 0.7554, 0.0689], ["O", "1a", 0, 0, 0], ["O", "2i", 0.2382, 0.5153, 0.3659], ["O", "2i", 0.2702, 0.5155, 0.8743], ["O", "2i", 0.4956, -0.0002, 0.2353]], "relaxed_in": "r²SCAN", "starting_structure": "a calculated one from the Open Quantum Materials Database"}, "ground_state": {"method": "r²SCAN", "program": "our DFT code", "energy_above_hull_meV_per_atom": 11, "magnetic_order": "none"}, "notes_on_the_results": {"notes": ["The rest of the states lies in shells that aren't named, such as most elements' outer s, or in no orbital, as between the atoms. At the conduction-band bottom it is so large that the named shells are a poor description. Most metals' empty p shells aren't projected on, so their neighbours' counts and shares take in part of that weight."]}, "run_times": {"this_property": ["Our DFT code, r²SCAN single point with density of states (15 atoms, 5×5×5 k-mesh, 1,210-point k-mesh for the density of states): 18 s on 16 vCPUs (AMD EPYC)."]}}